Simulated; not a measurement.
{"formula": "Na5AmTaP4", "space_group": "Cc", "property": "magnetic ground state among collinear orders", "method": {"name": "r²SCAN", "program": "dft", "known_error": "On compounds of Ce, Yb and the actinides in our tests, it told rightly whether a magnet has a net moment or is an antiferromagnet in 29 of 41, and gave moments to 30 of 43 that have no magnetic order."}, "notes": ["The moments are spins alone, and a site's is that within a sphere whose radius is about 0.4 of its atom's shortest bond.", "A label such as P1 counts that element's sites, in the structure's order.", "The values with spin–orbit coupling rest on a further run, with no atom moved and the spins started along c. All the others leave it out.", "Nearly all the compounds of Am from which the hull is built are copies of like elements' compounds, so a missing competing phase is likelier than usual.", "A partly filled 5f shell has several states in r²SCAN, and a calculation can end in one that is up to 0.1 eV per atom above the lowest, with another gap and another ranking of the magnetic orders. In our tests against measurement, r²SCAN bound trivalent americium too weakly, by about 0.8 eV for each Am atom, and tetravalent by 0.4. So it can make americium divalent where it really isn't.", "The moments on americium are the spins alone, without the orbital moment. In trivalent americium, the usual kind, the orbital moment cancels the spin, so americium may really have no moment.", "With spin–orbit coupling a gap in r²SCAN is usually too narrow, so it needn't be nearer the real one than the gap without."], "caution": "Some of these results are doubtful; see the notes after them.", "structure": {"cell": {"a": 9.224, "b": 16.067, "c": 7.23, "beta": 91.58}, "sites": [["Na", "4a", 0, 0.0338, 0], ["Na", "4a", 0.0101, 0.3607, 0.3348], ["Na", "4a", 0.2267, 0.4306, 0.8038], ["Na", "4a", 0.2886, 0.0699, 0.3503], ["Na", "4a", 0.3011, 0.266, 0.5003], ["Am", "4a", 0.2079, 0.2356, 0.0094], ["Ta", "4a", 0.006, 0.1653, 0.61], ["P", "4a", 0.001, 0.3064, 0.7223], ["P", "4a", 0.0101, 0.1714, 0.2797], ["P", "4a", 0.2165, 0.0983, 0.7352], ["P", "4a", 0.2875, 0.4019, 0.1977]], "relaxed_in": "r²SCAN", "starting_structure": "a guess, made by putting other elements into another crystal's structure, with its cell estimated from like compounds, by learned potentials and a fit to DFT's volumes"}, "values": {"magnetic_order": "ferromagnetic", "kind_of_order_is_decided_in_this_method": false, "net_moment_μB_per_formula_unit": 7.0, "magnetisation_T": 0.3, "site_moments_μB": {"Am": 6.38, "Ta": 0.08, "P1": -0.04, "P2": -0.03}, "with_spin_orbit": {"sizes_of_spin_moments_μB": {"Am": 6.16}, "net_spin_moment_μB_per_formula_unit": 6.85}, "without_it_on_the_same_k_points": {"sizes_of_spin_moments_μB": {"Am": 6.38}, "net_spin_moment_μB_per_formula_unit": 7.0}, "list_of_orders": [{"order": "parallel spins", "energy_meV_per_magnetic_atom": 0}, {"order": "spins opposed in none of the Am–Am pairs at 5.80 Å, none at 5.96 Å and all at 8.39 Å", "energy_meV_per_magnetic_atom": 0.5}, {"order": "spins opposed in none of the Am–Am pairs at 5.80 Å, half at 5.96 Å and 1/4 at 8.39 Å", "energy_meV_per_magnetic_atom": 4.1}, {"order": "spins opposed in half of the Am–Am pairs at 5.80 Å, half at 5.96 Å and none at 8.39 Å", "energy_meV_per_magnetic_atom": 5.5}, {"order": "spins opposed in all of the Am–Am pairs at 5.80 Å, none at 5.96 Å and half at 8.39 Å", "energy_meV_per_magnetic_atom": 8.7}]}, "ground_state": {"method": "r²SCAN", "program": "dft", "energy_above_hull_meV_per_atom": 19}, "notes_on_the_results": {"notes": ["By their coarse meshes of k-points, the list's energies can be several meV off.", "The magnetic order is undecided, since the lowest states are too close to rank with confidence. One of them has opposed spins and no net moment, and the values are for another.", "This is the lowest state found from ten collinear starts. The list's distances and energies, per Am, are from rougher runs with fewer k-points, on the structure relaxed from parallel spins. With the full k-points, and relaxed only where that promised a gain, the best other state lies 0.5 meV per Am higher. The gap depends on the order: in r²SCAN and on the same k-points, another state, with opposed spins and no net moment, has a gap that is 0.07 eV wider. The list leaves out further states, from +5.7 up.", "In r²SCAN, a gap as narrow as this crystal's is often half the real one, or less."]}}